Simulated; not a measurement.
{"step": "(CH3)3CNH2* → CH3C(CH2)(CH3)NH2* + H*", "covered_by": "(EtCp)*, 4 in the cell, or 2.3 a nm²", "abbreviations": {"EtCp": "ethylcyclopentadienyl, C7H9"}, "face": "Mo(110)", "about": "Part of a network of reactions for the thermal atomic layer deposition of Mo on itself. The slab was cut from the crystal at rev-vdW-DF2's lattice (a = 3.149 Å), and is 6.7 Å thick, with its lowest 50% of atoms held. In rev-vdW-DF2's tests of this slab with Cl, CO and an adatom, a finer k-mesh than the energies' moved an energy of adsorption by up to 0.03 eV (1.5%), a wider cell (where the site was the same) by 0.02 eV (0.8%), and more held layers by 0.02 eV (0.9%), where the percentages are of those energies' mean size. ", "method": "Plane-wave PAW DFT in our DFT code. rev-vdW-DF2 made the structures and vibrations, from starts that learned potentials proposed, and r²SCAN+rVV10, optB88-vdW and RPBE are single points on those structures. optB88-vdW is close kin to rev-vdW-DF2, so their agreement shows little. RPBE has no dispersion, so it binds large fragments too weakly, to the slab and to each other. A star marks what is adsorbed. Energies are electronic, with no zero-point energy unless they say so. PET-MAD ran with D3 dispersion. The slab is Mo100, with its lowest 50 atoms held, in a cell of 1.75 nm² by 25 Å, with a dipole correction. Its k-mesh is 2×2 shifted for structures and 3×3 for energies, which are extrapolated from a Gaussian smearing of 0.2 eV. Each energy had a search for lower electronic states. rev-vdW-DF2's also tested for a magnet, and the other methods have spin only where it found one. In a bond or a structure the slab's atoms are marked (s) and the layer's (l), and z is from the slab's highest atom under the layer alone. Atoms count as bonded within 1.22 times the sum of their covalent radii plus 0.1 Å, and hollows of different stacking aren't told apart. Wavenumbers are with the slab held still, so by the reduced mass the stretch of a bond to one of its atoms is too low, by up to about half where that atom is much the lighter. The layer is held still too, so the stretch of a heavy atom's bond to one of its light atoms can be several times too low. The layer's copies are spectators, and whatever the equation names is added to them. Every structure has that same count, which stay whole on the slab but are arranged anew, and its energy is taken against the layer alone, as its own search arranged it, which needn't be the lowest way. What is added can squeeze the spectators into the rest of a small cell, which can cost more than on a wide face at this coverage. Only a metal atom that is added, bare or in a complex, may bond to spectators, and not if one of its ligands is their like. Any other bond to one counts as another species, and so as another step. Whether such a layer would form, or last at a process's temperature, isn't tested here. Each reactant and product is at its lowest found, in a cell of its own with the whole layer.", "the_layer_alone_in_rev-vdW-DF2": {"copies_by_their_bonds": {"C to 1 Mo; C to 2 Mo (×4)": 3, "C to 1 Mo (×2); C to 2 Mo; C to 3 Mo (×2)": 1}}, "search": "The learned potential PET-MAD began 18 scans and 40 guesses with the bonds half made, tried tops in 64 further arrangements of the spectators, and refined the lowest. DFT tried 2 of its lowest paths, and a lower one may exist. Moves between sites, of the spectators too, are taken to be faster than the step.", "known_errors": ["Against 15 barriers of small molecules on Ru, Rh, Ir and NiAl, derived from measurements (three are those of functionals that match molecular beams, one of them RPBE), the mean absolute error was 0.41 eV (46% of the mean size) in rev-vdW-DF2, 0.50 (55%) in r²SCAN+rVV10, 0.35 (39%) in optB88-vdW and 0.16 (18%) in RPBE. On average rev-vdW-DF2 put the 7 from the gas 0.56 eV (77%) too low, the 5 splittings on the surface 0.29 eV (31%) too low and the 3 recombinations 0.28 eV (22%) too high. In rev-vdW-DF2, 29 differences between them of over 0.2 eV (0.87 on average) were 58% off, and 86% had the right sign. So rev-vdW-DF2 missed our pass mark (0.2 eV and 25%, with differences under 50% off and 85% right in sign). RPBE met it. Trends between faces are barely tested. No measured case had a halogen, a precursor or a large ligand, or was on Mo or a silicide.", "That check is of clean faces. Among spectators only two values were checked, water's binding among O on Ru and CO's barrier to burning among O on Rh (with 0.44 of a layer, against the measured 0.5), and the mean absolute error was 0.18 eV (20% of the mean size) in rev-vdW-DF2, 0.33 (37%) in r²SCAN+rVV10, 0.18 (21%) in optB88-vdW and 0.27 (30%) in RPBE. These are too few for a pass.", "A lower arrangement may exist. A fragment that is no step's reactant has seldom had such a start.", "Of 161 random states and tops on covered faces, a search twice as long from another seed found one lower by over 0.1 eV for 29 (18%), by 1.12 eV at most, and only a higher one for 25. It found one for 1 of the 2 that had none.", "In 14 random cases with no spin in the narrower cells, VASP's r²SCAN+rVV10 gave the saddles' heights over their two ends within 0.008 eV of this program's on average (1.0% of their mean size), and 0.04 eV at worst."], "outcome": "The top is a saddle that was converged on DFT's forces, with a negative curvature along its mode. DFT relaxations from its two sides gave the structures before and after it. Those could stop at 0.05 eV/Å, so either may be a shelf and no true minimum.", "top_above_the_reactants_eV": {"covered": {"rev-vdW-DF2": 0.77, "r²SCAN+rVV10": 0.76, "optB88-vdW": 0.89, "RPBE": 1.18, "range": "0.42 eV, 47% of their mean size (0.13 eV without RPBE)"}, "clean": {"rev-vdW-DF2": 0.64, "r²SCAN+rVV10": 0.66, "optB88-vdW": 0.72, "RPBE": 0.87}}, "top_above_the_free_molecule_eV": {"covered": {"rev-vdW-DF2": 0.03, "r²SCAN+rVV10": -0.08, "optB88-vdW": -0.03, "RPBE": 1.74, "range": "1.82 eV, 387% of their mean size (0.11 eV without RPBE)", "signs": "differ, but only by RPBE's"}, "clean": {"rev-vdW-DF2": -0.7, "r²SCAN+rVV10": -0.83, "optB88-vdW": -0.68, "RPBE": 0.5}}, "rise_of_the_top_from_the_clean_face_eV": {"rev-vdW-DF2": 0.73, "r²SCAN+rVV10": 0.75, "optB88-vdW": 0.65, "RPBE": 1.23, "range": "0.58 eV, 69% of their mean size (0.10 eV without RPBE)", "signs": "agree"}, "rates": {"about": "By transition-state theory, at kT/h over the highest in free energy of the top and the two sides, with no tunnelling, diffusion or count of equivalent paths. Where two fragments meet, a constant is per site, and is to be multiplied by both coverages. The adsorbate's atoms vibrate harmonically on a rigid slab, with imaginary modes and those under 50 cm⁻¹ raised to that, which understates the entropy of what is loosely bound. They leave out the layer's own vibrations and the entropy of its arrangements. The products apart have no energy here, so no rise to them is counted.", "°C": [200, 300, 400], "forward": {"rev-vdW-DF2_zero_point_change_to_the_top_eV": -0.17, "rev-vdW-DF2_prefactor_over_the_top_at_300_°C_per_s": "1.4e+12", "log10_rate_constant_per_s": {"rev-vdW-DF2": [5.7, 6.8, 7.7], "r²SCAN+rVV10": [5.8, 6.9, 7.8], "optB88-vdW": [4.4, 5.8, 6.8], "RPBE": [1.4, 3.3, 4.7], "range": [4.4, 3.6, 3.1], "range_without_RPBE": [1.4, 1.1, 1.0]}}, "from_the_gas": {"about": "Of an ideal gas that is trapped at every collision, and then either leaves or takes this step, on 15 sites a nm². It assumes a free way to where the path begins, which may be a ready hole in the layer, so the real chance may be orders of magnitude lower.", "collisions_per_site_and_s_at_10_Pa": [9400.0, 8600.0, 7900.0], "log10_chance_per_collision_if_the_way_in_is_free": {"rev-vdW-DF2": [-5.0, -5.0, -5.0], "r²SCAN+rVV10": [-3.8, -4.0, -4.2], "optB88-vdW": [-4.3, -4.4, -4.5], "RPBE": [-23.1, -20.0, -17.7], "range": [19.3, 16.0, 13.5], "range_without_RPBE": [1.2, 1.0, 0.8]}}}, "in_rev-vdW-DF2": {"apart": {"(CH3)3CNH2*": "N to 1 Mo", "H*": "H to 3 Mo"}, "along_the_path": {"before": {"eV_against_the_top_on_the_structures_mesh": -0.79, "parting_C10–H12_Å": 1.11, "bonded": "N to 1 Mo"}, "top": {"eV_against_the_top_on_the_structures_mesh": 0.0, "parting_C10–H12_Å": 1.56, "bonded": "C to 1 Mo; H to 2 Mo; N to 1 Mo"}, "after": {"eV_against_the_top_on_the_structures_mesh": -0.58, "parting_C10–H12_Å": 2.41, "bonded": "C to 1 Mo; H to 3 Mo; N to 1 Mo"}}, "at_the_top": {"bonds_to_the_slab_Å": {"C10–Mo(s)": [2.45], "H12–Mo(s)": [1.85, 2.15], "N14–Mo(s)": [2.31]}, "own_bonds_Å": {"C1–C5": 1.53, "C5–C6": 1.54, "C5–C10": 1.53, "C5–N14": 1.5}, "bader_charge_e": -0.4, "bader_charges_e": {"C1": -0.01, "C5": 0.33, "C6": 0.01, "C10": -0.21, "N14": -1.01}, "work_function_eV": {"the_layer_alone": 3.34, "with_it": 3.17}, "wavenumbers_cm-1": "1063i 77 127 157 165 188 246 264 305 369 398 422 443 488 509 538 720 754 885 903 929 951 976 1040 1063 1106 1160 1230 1291 1343 1362 1397 1407 1427 1442 1446 1553 1560 2789 2922 2948 2956 2985 3000 3004 3013 3321 3374", "to_the_nearest_spectators_Å": ["H11–H(l) 1.70", "H16–H(l) 1.80", "H13–H(l) 1.92"], "structure_Å": "C1 0.00 0.00 3.22; H2 -0.42 -0.82 3.82; H3 0.31 -0.43 2.24; H4 0.90 0.37 3.74; C5 -1.00 1.15 3.04; C6 -1.52 1.57 4.43; H7 -1.99 0.71 4.95; H8 -0.69 1.93 5.06; H9 -2.26 2.37 4.35; C10 -0.32 2.34 2.38; H11 -0.91 3.26 2.46; H12 0.62 1.85 1.22; H13 0.60 2.52 2.96; N14 -2.16 0.67 2.23; H15 -2.92 1.36 2.32; H16 -2.54 -0.19 2.66; Mo(s) -0.36 2.82 -0.02; Mo(s) 0.60 0.21 -0.17; Mo(s) -2.16 0.34 -0.06; H(l) -2.55 3.73 2.44; H(l) -1.74 -1.78 2.48; H(l) 0.98 4.36 2.55"}}, "notes": ["Some of the clean face's values are from a cell of another width.", "In RPBE the reactant lies above the free molecule at this structure, so barriers and rates from that state mean little there."], "doubts": ["The barrier to getting through the layer from the gas has no estimate here, and may be what limits this step."], "run_times": ["a search for a fragment's layers with the learned potential PET-MAD (244 atoms): 8,285 s on 16 vCPUs (AMD EPYC).", "anneals by molecular dynamics, and relaxations with a learned potential, and not DFT (164 atoms): 132 s on one shared H100.", "relaxations with a learned potential, and not DFT (164 atoms): 2 s on one shared H100.", "rev-vdW-DF2 relaxation of a slab in our DFT code, 4 runs (164 atoms): 325 to 925 s each on 16 vCPUs (AMD EPYC).", "a run of our DFT code that needed more memory, 2 runs (164 to 180 atoms): 303 to 347 s each on 16 vCPUs (AMD EPYC).", "rev-vdW-DF2 single point on a slab in our DFT code, with a search for lower electronic states, 2 runs (164 to 180 atoms): 253 to 299 s each on 32 vCPUs (AMD EPYC).", "a search for a fragment's poses with the learned potential PET-MAD (116 atoms): 726 s on 16 vCPUs (AMD EPYC).", "a search for a step's saddles with the learned potential PET-MAD, 2 runs (116 to 180 atoms): 1,239 to 1,501 s each on 16 vCPUs (Intel Xeon).", "a search for a fragment's poses among spectators with the learned potential PET-MAD (180 atoms): 1,083 s on 16 vCPUs (AMD EPYC).", "rev-vdW-DF2 search for a saddle and its ends in our DFT code, with the learned potential PET-MAD choosing the steps (180 atoms): 1,687 s on 16 vCPUs (AMD EPYC).", "rev-vdW-DF2 single point on a slab in our DFT code, with a search for lower electronic states, 2 runs (164 atoms): 218 to 1,869 s each on 16 vCPUs (Intel Xeon).", "r²SCAN+rVV10 single point on a slab in our DFT code, with a search for lower electronic states, 2 runs (164 to 180 atoms): 535 to 633 s each on 16 vCPUs (Intel Xeon).", "optB88-vdW single point on a slab in our DFT code, with a search for lower electronic states, 2 runs (164 to 180 atoms): 122 to 138 s each on 16 vCPUs (AMD EPYC).", "RPBE single point on a slab in our DFT code, with a search for lower electronic states, 2 runs (164 to 180 atoms): 228 to 348 s each on 16 vCPUs (Intel Xeon).", "rev-vdW-DF2 force constants of an adsorbate by finite differences in our DFT code, 3 runs (180 atoms): 1,181 to 1,332 s each on 16 vCPUs (AMD EPYC)."]}